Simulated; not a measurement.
{"formula": "TaW2Se4S2", "space_group": "R3m", "property": "magnetic ground state among collinear orders", "method": {"name": "r²SCAN+rVV10", "program": "dft", "known_error": "On metals with no moment on V to Ni or in an f shell in our tests, it told rightly whether a magnet has a net moment or is an antiferromagnet in 4 of 7, gave moments to 7 of 18 that have no magnetic order, and made weak magnets' moments several times too large. Its competing phases and elements may have used any of our builds. Put on one zero, their energies agreed within 0.13 meV per atom in nine of ten, but about one magnetic run in fifty ended in another state."}, "notes": ["The moments are spins alone, and a site's is that within a sphere whose radius is about 0.4 of its atom's shortest bond.", "The values with spin–orbit coupling rest on a further run, with no atom moved and the spins started along c. All the others leave it out."], "caution": "Some of these results are doubtful; see the notes after them.", "structure": {"cell": {"a": 3.311, "c": 57.522}, "sites": [["Ta", "3a", 0, 0, 0], ["W", "3a", 0, 0, 0.2238], ["W", "3a", 0, 0, 0.4438], ["Se", "3a", 0, 0, 0.0816], ["Se", "3a", 0, 0, 0.1393], ["Se", "3a", 0, 0, 0.5283], ["Se", "3a", 0, 0, 0.586], ["S", "3a", 0, 0, 0.3062], ["S", "3a", 0, 0, 0.3605]], "relaxed_in": "r²SCAN+rVV10", "starting_structure": "a calculated one from the Alexandria database"}, "values": {"magnetic_order": "ferromagnetic", "kind_of_order_is_decided_in_this_method": false, "net_moment_μB_per_formula_unit": 0.57, "magnetisation_T": 0.036, "site_moments_μB": {"Ta": 0.25}, "spin_polarisation_at_fermi_level_percent": -44, "with_spin_orbit": {"sizes_of_spin_moments_μB": {"Ta": 0.24}, "net_spin_moment_μB_per_formula_unit": 0.56}, "without_it_on_the_same_k_points": {"sizes_of_spin_moments_μB": {"Ta": 0.29}, "net_spin_moment_μB_per_formula_unit": 0.66}}, "ground_state": {"method": "r²SCAN+rVV10", "program": "dft", "energy_above_hull_meV_per_atom": 8}, "notes_on_the_results": {"notes": ["The polarisation is averaged over about 0.1 eV, and is negative since it favours the minority spin.", "The crystal's relaxation moved far from the starting structure.", "The crystal's relaxation began in space group P3m1 with 9 atoms in the primitive cell, and didn't keep that symmetry.", "The magnetic order is undecided, since the lowest states are too close to rank with confidence. One of them has opposed spins and no net moment, and the values are for another. DFT often gives a metal weak moments that the real one lacks, so this one's may not be real.", "No state is clearly lower than this one, of those found from 16 collinear starts. With the two compared states relaxed and with the full k-points, the best other state, in which the share of Ta–Ta pairs that are opposed is all at 19.27 Å, lies 0.6 meV per Ta higher. One rougher run, whose opposed spins are slight within the atomic spheres, ended 0.6 meV per Ta below parallel spins, and isn't counted among the other states.", "The starting structure's symmetry leaves electrons in a partly filled degenerate level, so strains that split it were tried too, and led to this state.", "Parallel spins gain 88 meV per Ta on leaving the crystal's symmetry, under which the electrons share a degenerate level's orbitals equally. That comes from filling some of those orbitals rather than others, together with the distortion, and mostly from the filling if the atoms hardly move."]}}